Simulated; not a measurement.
{"subject": "A step of wet etching: the Ge–Ge bond of GeH₂–Ge on an edge of a ten-atom cage cut from germanium and capped with H, as on a (100) face, attacked in water by HF₂⁻, with 3 further water molecules", "context": "The cluster is a free molecule that stands for one site of germanium, with no lattice to hold it. The etchant is met in buffered and dilute HF. Clusters and etchants are crossed systematically, so this needn't be a workable etch, and one step's rate isn't a film's etch rate.", "cluster_smiles": "[GeH2]1[GeH]2[GeH2][GeH]3[GeH2][GeH]1[GeH2][GeH:2]([GeH2]2)[GeH2:1]3", "etchant_smiles": "[F-:3].F", "numbered_atoms": "1 is the centre, 2 leaves it, and 3 or an atom like it attacks. Protons on N, O, S and halogens are free to move, so the names are of the starting forms.", "total_charge": -1, "method": {"search": "A learned potential (OrbMol-v2), with a correction for the solvent that we fitted to DFT, searched at random for the complexes, intermediates and saddles, with protons passing directly or by way of the other molecules. It kept only paths on which the named etchant breaks the named bond, though a water may bind the centre too, and which leave the cluster's other bonds whole. So an attack by another of the molecules, on another bond or on a capping group may be faster. Most of that search ran on a quicker network that we taught to copy the potential, which then refined the lowest. All structures are closed shells, so no path by way of radicals, or of the solid's own electrons and holes, was searched.", "structures_and_vibrations": "B3LYP-D4 in PySCF, in a C-PCM continuum of water with SMD's radii (but at least 2 Å for metals), then converged the lowest candidates, followed each saddle downhill to both its ends by relaxations in short steps, and gave the vibrations, by differences of its forces. Its basis is def2-SVP on H to F, and def2-TZVP on heavier atoms without the main groups' f functions, with diffuse functions on N, chalcogens and halogens. Every structure, vibration and energy here is from DFT or beyond. ", "energies": "Final energies are single points by PySCF, in the def2-TZVPD basis with density fitting, in SMD's continuum of water at 25 °C, with SMD18's radii for Br and I and at least 2 Å for each metal. Elements past Kr have def2's scalar-relativistic core potentials, and there is no other relativity, no spin–orbit coupling and no counterpoise correction. The second continuum is C-PCM, with 1.2 times the van der Waals radii (1.32 Å for H, and at least 2.4 Å for metals) and no surface tensions. The values in a vacuum are on the same structures. There most ions with two or more negative charges don't bind their last electrons, which only the basis holds in.", "charges_and_bond_orders": "Charges, Wiberg's bond orders (both in intrinsic atomic orbitals) and frontier levels are ωB97M-V's in SMD. Atoms are numbered by their lines in that point's own structure, and angles are in degrees.", "free_energies": "A free energy adds to each method's energy the zero-point and thermal terms of a rigid rotor and harmonic oscillator, with Grimme's free-rotor entropy for soft modes, at 1 mol/L. Each state is the lowest arrangement that was found for it, with no symmetry number or entropy of conformers, so values are for one bond. Changes of conformer and of hydrogen bonds, the moves of protons away from an intermediate's centre or within the reactants' and products' complexes, and a metal's uptake of water are all taken to be fast.", "barriers_and_rates": "The barrier is the largest rise in free energy along the path, from the separate reactants, their complex, or any intermediate that is reached before that rise's top. B3LYP-D4, with estimated thermal terms, judges which minima off the path are so reached. But where such a minimum seemed deep enough to raise the barrier, and its way in lay within about 30 kJ/mol of that top, ωB97M-V at 25 °C settles it for all methods. Every method's barrier is along the path that is lowest by ωB97M-V, which needn't be its own lowest. Rates are Eyring's, with no tunnelling or recrossing. The continuum is that of pure water at 25 °C at every temperature, which is a rough stand-in for a hot or concentrated bath, and its own entropy is counted in the energy. Bringing molecules together costs a gas's entropy here, so a barrier from the separate reactants probably grows too fast with temperature, by roughly 15 kJ/mol in 100 K, and these rates give no reliable activation energy."}, "known_errors": "These calculations missed their check against measurements, in every method. On 31 measured rates of molecules in water, ωB97M-V's barriers are 13 kJ/mol (17%) off on average, which is over a hundredfold in rate. It orders 49 of 53 clearly different pairs of molecules' rates rightly, but its differences are about as far off as the measured ones are large. Against 19 etch rates of Si, Ge and their compounds, each taken as one site's barrier, it's 27 kJ/mol (30%) off, and orders only 16 of 21 clear pairs rightly, so it doesn't predict selectivities. Its 22 activation energies are 30 kJ/mol (51%) too low on average. No molecule tested an oxidation, fluoride's attack on Si, or any bond of Si or Ge but Si–O, and nothing tested HfO₂, ZrO₂, a low-k film or any III–V compound but AlN. For bonds of Ge, ωB97M-V rightly makes SiGe slower than Si in TMAH, but with a barrier 40 kJ/mol (46%) too high. That of Ge in H₂O₂ is 57 (83%) too high, which wrongly makes it slower than Si there, though it really etches far faster. In our own tests, three new searches in place of the one, with an earlier and less thorough way of following them up, moved 102 barriers by 4 kJ/mol (6%) on average, 13 of them by over 10, and by at most 26. Converging and vibrating the structures again in a triple-zeta basis on every atom moved 21 smaller cases' barriers by 1.2 kJ/mol (1.4%) on average, and by at most 4. The forces leave out the grid's response. Adding it, on a finer grid, moved 34 structures' free energies by 0.3 kJ/mol on average (0.4% of a typical barrier), and by at most 3.", "separate_reactants": {"about": "The zero of every level is the cluster alone at 1 mol/L, and the etchant together with its waters at 1 mol/L, each in the continuum. The etchant's waters are arranged as in a further search, for forms with fewer hydrogen bonds, whose softer vibrations lower the free energy. ", "cluster": {"centre": "Ge10", "centre's_charge": 0.17, "centre's_neighbours": [{"atoms": "Ge10–Ge8", "group": "GeH(Ge)(Ge), which leaves", "length_ang": 2.441, "bond_order": 0.98, "charge": 0.04}, {"atoms": "Ge10–Ge4", "group": "GeH(Ge)(Ge)", "length_ang": 2.441, "bond_order": 0.98, "charge": 0.04, "angle_from_the_leaving_atom": 110}, {"atoms": "Ge10–H25", "group": "H", "length_ang": 1.55, "bond_order": 0.96, "charge": -0.08, "angle_from_the_leaving_atom": 110}, {"atoms": "Ge10–H26", "group": "H", "length_ang": 1.55, "bond_order": 0.96, "charge": -0.08, "angle_from_the_leaving_atom": 110}], "highest_filled_eV": -8.899, "lowest_empty_eV": 0.932}, "etchant_with_its_waters": {"molecules": "HF₂⁻ + 3 H₂O", "highest_filled_eV": -11.33, "imaginary_modes_counted_as_real_per_cm": ["52i"]}}, "mechanism": "direct: no adduct of the new group was found to lie on the path", "lowest_path_found": [{"point": "the reactants' complex", "molecules": "Ge₁₀H₁₆ + HF₂⁻ + 3 H₂O", "free_energy_at_25_C_kJ_per_mol": {"ωB97M-V": 33.8, "PBE0-D3(BJ)": 31.6, "r²SCAN-D4": 30.3, "LC-ωPBE-D3(BJ)": 33.5, "ωB97M-V in C-PCM": 45.1}, "energy_without_thermal_terms_by_ωB97M-V_kJ_per_mol": -33.8, "centre": "Ge10", "centre's_charge": 0.17, "centre's_neighbours": [{"atoms": "Ge10–Ge8", "group": "GeH(Ge)(Ge), which leaves", "length_ang": 2.44, "bond_order": 0.98, "charge": 0.04}, {"atoms": "Ge10–Ge4", "group": "GeH(Ge)(Ge)", "length_ang": 2.44, "bond_order": 0.98, "charge": 0.03, "angle_from_the_leaving_atom": 110}, {"atoms": "Ge10–H30", "group": "H", "length_ang": 1.542, "bond_order": 0.96, "charge": -0.07, "angle_from_the_leaving_atom": 111}, {"atoms": "Ge10–H31", "group": "H", "length_ang": 1.551, "bond_order": 0.96, "charge": -0.08, "angle_from_the_leaving_atom": 109}]}, {"point": "held point 1", "what": "No lower saddle was found for this part, in which Ge10–F11 forms, Ge10–Ge8 breaks, H32 moves from O14 to F12 and H36 moves from F11 to O14. In its place this is the structure relaxed with Ge8–Ge10 held apart, from which DFT falls to the bonded side when it's let go.", "force_left_on_that_bond_eV_per_ang": 0.14, "free_energy_at_25_C_kJ_per_mol": {"ωB97M-V": 148.8, "PBE0-D3(BJ)": 155.4, "r²SCAN-D4": 144.9, "LC-ωPBE-D3(BJ)": 182.7, "ωB97M-V in C-PCM": 141.5}, "energy_without_thermal_terms_by_ωB97M-V_kJ_per_mol": 77.8, "centre": "Ge10", "centre's_charge": 0.72, "centre's_neighbours": [{"atoms": "Ge10–Ge8", "group": "GeH(Ge)(Ge), which leaves", "length_ang": 3.995, "bond_order": 0.06, "charge": -0.42}, {"atoms": "Ge10–Ge4", "group": "GeH(Ge)(Ge)", "length_ang": 2.439, "bond_order": 0.97, "charge": 0.02, "angle_from_the_leaving_atom": 86}, {"atoms": "Ge10–F11", "group": "F", "length_ang": 1.855, "bond_order": 0.54, "charge": -0.59, "hydrogen_bonds_accepted": 1, "angle_from_the_leaving_atom": 158}, {"atoms": "Ge10–H30", "group": "H", "length_ang": 1.542, "bond_order": 0.94, "charge": -0.09, "angle_from_the_leaving_atom": 91}, {"atoms": "Ge10–H31", "group": "H", "length_ang": 1.529, "bond_order": 0.94, "charge": -0.09, "angle_from_the_leaving_atom": 58}]}, {"point": "intermediate 1", "what": "an intermediate with the bond broken and a new group on the centre", "molecules": "Ge₁₀H₁₆F⁻ + HF + 3 H₂O", "free_energy_at_25_C_kJ_per_mol": {"ωB97M-V": 137.6, "PBE0-D3(BJ)": 138.4, "r²SCAN-D4": 131.7, "LC-ωPBE-D3(BJ)": 166.4, "ωB97M-V in C-PCM": 135.7}, "energy_without_thermal_terms_by_ωB97M-V_kJ_per_mol": 71.7, "centre": "Ge10", "centre's_charge": 0.67, "centre's_neighbours": [{"atoms": "Ge10–Ge8", "group": "GeH(Ge)(Ge), which leaves", "length_ang": 3.563, "bond_order": 0.08, "charge": -0.31}, {"atoms": "Ge10–Ge4", "group": "GeH(Ge)(Ge)", "length_ang": 2.438, "bond_order": 0.96, "charge": 0.04, "angle_from_the_leaving_atom": 97}, {"atoms": "Ge10–F11", "group": "F", "length_ang": 1.893, "bond_order": 0.48, "charge": -0.62, "hydrogen_bonds_accepted": 1, "angle_from_the_leaving_atom": 162}, {"atoms": "Ge10–H30", "group": "H", "length_ang": 1.538, "bond_order": 0.94, "charge": -0.09, "angle_from_the_leaving_atom": 71}, {"atoms": "Ge10–H31", "group": "H", "length_ang": 1.534, "bond_order": 0.94, "charge": -0.09, "angle_from_the_leaving_atom": 77}]}, {"point": "saddle 1", "what": "Between the two ends of its descents, H32 moves from F12 to Ge8.", "unstable_mode_per_cm": "1156i", "that_mode_mostly_changes": ["F12–H32", "Ge8–H32"], "free_energy_at_25_C_kJ_per_mol": {"ωB97M-V": 143.9, "PBE0-D3(BJ)": 147.3, "r²SCAN-D4": 134.2, "LC-ωPBE-D3(BJ)": 161.8, "ωB97M-V in C-PCM": 144.1}, "energy_without_thermal_terms_by_ωB97M-V_kJ_per_mol": 85.4, "centre": "Ge10", "centre's_charge": 0.71, "centre's_neighbours": [{"atoms": "Ge10–Ge8", "group": "GeH(Ge)(Ge), which leaves", "length_ang": 3.723, "bond_order": 0.04, "charge": -0.17}, {"atoms": "Ge10–Ge4", "group": "GeH(Ge)(Ge)", "length_ang": 2.443, "bond_order": 0.96, "charge": 0.03, "angle_from_the_leaving_atom": 92}, {"atoms": "Ge10–F11", "group": "F", "length_ang": 1.847, "bond_order": 0.54, "charge": -0.63, "hydrogen_bonds_accepted": 0, "angle_from_the_leaving_atom": 163}, {"atoms": "Ge10–H30", "group": "H", "length_ang": 1.537, "bond_order": 0.93, "charge": -0.1, "angle_from_the_leaving_atom": 64}, {"atoms": "Ge10–H31", "group": "H", "length_ang": 1.542, "bond_order": 0.94, "charge": -0.09, "angle_from_the_leaving_atom": 81}], "other_changing_bonds": [{"atoms": "Ge8–H32", "length_ang": 1.853, "bond_order": 0.54}, {"atoms": "F12–H32", "length_ang": 1.18, "bond_order": 0.36}]}, {"point": "the products' complex", "molecules": "Ge₁₀H₁₇F₂⁻ + 3 H₂O", "free_energy_at_25_C_kJ_per_mol": {"ωB97M-V": 46.5, "PBE0-D3(BJ)": 69.4, "r²SCAN-D4": 51.6, "LC-ωPBE-D3(BJ)": 58.1, "ωB97M-V in C-PCM": 66.6}, "energy_without_thermal_terms_by_ωB97M-V_kJ_per_mol": -13.9, "centre": "Ge10", "centre's_charge": 0.76, "centre's_neighbours": [{"atoms": "Ge10–Ge8", "group": "GeH₂(Ge)(Ge), which leaves", "length_ang": 6.911, "bond_order": 0, "charge": 0.15}, {"atoms": "Ge10–Ge4", "group": "GeH(Ge)(Ge)", "length_ang": 2.441, "bond_order": 0.95, "charge": 0.01}, {"atoms": "Ge10–F11", "group": "F", "length_ang": 1.976, "bond_order": 0.38, "charge": -0.66, "hydrogen_bonds_accepted": 1}, {"atoms": "Ge10–F12", "group": "F", "length_ang": 2.086, "bond_order": 0.3, "charge": -0.65, "hydrogen_bonds_accepted": 2}, {"atoms": "Ge10–H30", "group": "H", "length_ang": 1.538, "bond_order": 0.93, "charge": -0.11}, {"atoms": "Ge10–H31", "group": "H", "length_ang": 1.538, "bond_order": 0.93, "charge": -0.11}], "imaginary_modes_counted_as_real_per_cm": ["4i"]}], "barrier": {"at_25_C_kJ_per_mol": {"ωB97M-V": 148.8, "PBE0-D3(BJ)": 155.4, "r²SCAN-D4": 144.9, "LC-ωPBE-D3(BJ)": 182.7, "ωB97M-V in C-PCM": 144.1}, "range_over_the_methods_kJ_per_mol": 38.6, "that_range_as_percent_of_ωB97M-V's_barrier": 26, "by_ωB97M-V_it_runs": "from the separate reactants to held point 1", "its_parts_by_ωB97M-V_kJ_per_mol": {"energy_in_a_vacuum": -22.5, "the_continuum": 100.3, "zero_point_energy": 8.9, "thermal_enthalpy": -3.6, "minus_T_times_entropy": 65.7}}, "rates": [{"celsius": 25, "barrier_by_ωB97M-V_kJ_per_mol": 148.8, "log10_of_the_rate_per_second_with_1_mol_per_L_of_etchant": {"ωB97M-V": -13.3, "PBE0-D3(BJ)": -14.4, "r²SCAN-D4": -12.6, "LC-ωPBE-D3(BJ)": -19.2, "ωB97M-V in C-PCM": -12.5}, "log10_of_the_dilute_rate_constant_from_the_separate_reactants_by_ωB97M-V_L_per_mol_s": -13.3}, {"celsius": 80, "barrier_by_ωB97M-V_kJ_per_mol": 160.8, "log10_of_the_rate_per_second_with_1_mol_per_L_of_etchant": {"ωB97M-V": -10.9, "PBE0-D3(BJ)": -11.9, "r²SCAN-D4": -10.3, "LC-ωPBE-D3(BJ)": -15.9, "ωB97M-V in C-PCM": -10.2}}], "net_reaction": {"about": "That bond's reaction with the neutral reagent, between separate molecules in the continuum with no explicit water, each at 1 mol/L but for water, which is pure. Against eight measured equilibria, ωB97M-V's net reactions are 28 kJ/mol (109%) too favourable for the four in which HF replaces a borate's OH, and 6 (47%) off on average for the rest. Against the NBS tables (Wagman et al., J. Phys. Chem. Ref. Data 11, Suppl. 2, 1982), ωB97M-V in SMD hydrates a lone HF 14 kJ/mol (43%) too weakly, and a water 4 kJ/mol (16%) too strongly, which by itself makes the side with HF too high.", "smiles": "F + [GeH2]1[GeH]2[GeH2][GeH]3[GeH2][GeH]1[GeH2][GeH]([GeH2]2)[GeH2]3 >> [F][GeH2][GeH]1[GeH2][GeH]2[GeH2][GeH2][GeH2][GeH]([GeH2]1)[GeH2]2", "free_energy_at_25_C_kJ_per_mol": {"ωB97M-V": 14.2, "PBE0-D3(BJ)": 28.7, "r²SCAN-D4": 17.5, "LC-ωPBE-D3(BJ)": 20.1, "ωB97M-V in C-PCM": 24.4}, "energy_without_thermal_terms_by_ωB97M-V_kJ_per_mol": -15.5}, "other_saddles_or_held_points": {"about": "These are the structures' own B3LYP-D4 energies, with no thermal terms, above the reactants' complex. None is on the paths above.", "list": [{"between": ["the reactants' complex", "the products' complex"], "is_a_saddle": true, "energy_kJ_per_mol": 172.3, "changing_bonds_ang": ["Ge–H 1.81", "Ge–F 1.84", "Ge–O 2.93", "F–H 1.17", "O–H 1.18", "O–H 1.30"]}]}, "starts_in_the_search": 9001, "doubts": ["Some of these results are doubtful; see the notes after them."], "series": ["MH₂–M′ in a ten-atom cage, as on a (100) face, in which what changes is the elements", "GeH₂–Ge on an edge of a ten-atom cage cut from germanium and capped with H, as on a (100) face with each etchant"], "notes_on_the_results": {"doubts": ["The highest point of the climb is held point 1, and no saddle, so the barrier is only a rough one."]}, "run_times": ["search by a learned potential (OrbMol-v2) plus a model of solvation (38 atoms): 862 s on 32 vCPUs (AMD EPYC).", "convergence of saddles, with the descents to their ends, by B3LYP-D4 in C-PCM water, in PySCF, 3 runs (38 atoms): 7,633 to 13,477 s each on 32 vCPUs (AMD EPYC, Intel Xeon).", "relaxation of the lowest candidates by B3LYP-D4 in C-PCM water, in PySCF, 4 runs (28 to 38 atoms): 1,744 to 4,348 s each on 32 vCPUs (AMD EPYC, Intel Xeon).", "vibrations by B3LYP-D4 in C-PCM water, in PySCF, 19 runs (26 to 38 atoms): 1,278 to 5,933 s each on 32 vCPUs (AMD EPYC, Intel Xeon).", "def2-TZVPD single points in PySCF, in four functionals in SMD water, and in ωB97M-V also in C-PCM and a vacuum, 7 runs (38 atoms): 758 to 2,270 s each on 32 vCPUs (AMD EPYC, Intel Xeon).", "search by a learned potential (OrbMol-v2) plus a model of solvation, 3 runs (12 to 28 atoms): 34 to 333 s each on 16 vCPUs (AMD EPYC).", "relaxation of the lowest candidates by B3LYP-D4 in C-PCM water, in PySCF (26 atoms): 186 s on 16 vCPUs (AMD EPYC).", "relaxation of the lowest candidates by B3LYP-D4 in C-PCM water, in PySCF, 2 runs (2 to 12 atoms): 12 to 105 s each on 4 vCPUs (AMD EPYC).", "vibrations by B3LYP-D4 in C-PCM water, in PySCF, 2 runs (2 to 12 atoms): 7 to 189 s each on 4 vCPUs (AMD EPYC).", "search by a learned potential (OrbMol-v2) plus a model of solvation (2 atoms): 11 s on 4 vCPUs (AMD EPYC).", "def2-TZVPD single points in PySCF, in four functionals in SMD water, and in ωB97M-V also in C-PCM and a vacuum (26 atoms): 1,118 s on 8 vCPUs (AMD EPYC).", "def2-TZVPD single points in PySCF, in four functionals in SMD water, and in ωB97M-V also in C-PCM and a vacuum, 2 runs (2 to 12 atoms): 11 to 116 s each on 4 vCPUs (AMD EPYC, Intel Xeon).", "def2-TZVPD single points in PySCF, in four functionals in SMD water, and in ωB97M-V also in C-PCM and a vacuum (28 atoms): 743 s on 16 vCPUs (AMD EPYC)."]}